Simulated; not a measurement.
{"material": "amorphous InGaZnO₄", "defect": "interstitial Pt", "method": "These results are calculated by density functional theory, in the hybrid HSE06 unless a key names another functional. The film is modelled by 6 periodic cells, with no surface, which were chosen from 8 for a low energy and a wide gap. First the learned potential PET-MAD-S 1.6 quenched them from the melt at about 60 K/ps, with springs to keep hot anions from pairing. r²SCAN then aged each by keeping whichever of over 100 local disturbances lowered it, and r²SCAN+rVV10 relaxed it to zero stress. Plain r²SCAN then relaxed its atoms once more. Each site is a random hollow of a cell. The film only relaxes about the defect, and isn't melted or annealed with it, so an impurity that was there during growth may be bonded otherwise. The search can move the defect by a bond or more, and to another place at each charge. Our plane-wave PAW DFT code relaxed each charge at fixed volume and spin, first in r²SCAN (500 eV) from distorted starts and from the neighbouring charges' structures, and then in HSE06 (450 eV) from the best of those, at the k-point (¼, ¼, ¼), with Γ too for the band edges. Spin–orbit coupling and zero-point motion are left out. Charged cells have Kumagai and Oba's correction, and vertical levels that of Gake et al., both in our own code, with the film's dielectric constants from perturbation theory in r²SCAN, at Γ in one to three of its cells.", "known_error": "In our tests, mostly on vacancies, H and main-group guests in oxides and nitrides, a site's thermodynamic level in HSE06 moved by 0.05 eV in VASP at the same structures (root mean square), by 0.2 in a cell four times as large, and by 0.2 with 60% more starts, which moved a mean of six sites by 0.1. Most hardly moved, and a few by 1 eV or more. Those starts moved HSE06's vertical levels by 0.4 eV, and formation energies in both HSE06 and r²SCAN by 0.2, apart from two sites in Si₃N₄. Where we compared them, HSE06's gaps of such cells lay from about 1.5 eV under measured ones (SiO₂ and AlN) to about 1 over (Nb₂O₅), so whether a level near an edge is in a real film's gap isn't settled.", "check_against_measurements": "In HSE06, eleven vertical levels in amorphous oxides were 0.9 eV from measured absorption, photoemission and detrapping energies (root mean square), which misses our bar of 0.6, though an absorption also has the attraction that these leave out. The error in a change was 1.2 eV, against 2.1 for predicting none. HSE06's thermodynamic levels in two silicate glasses failed against redox potentials in melts: under 80% of pairs were in order, and changes were worse than predicting none. A melt compensates each charge and these cells don't, and the errors follow the defect's charge, by about 1 eV for each unit.", "definitions": "A level is the Fermi level at which two relaxed charges are equal in energy, whatever barrier lies between them. A vertical level keeps the atoms of its first charge, and has no attraction between electron and hole. Each method's edges are its own highest filled and lowest empty levels of the same cell with nothing added. They can be tail states, and they and the film's own traps can lie on the miscoordinated atoms that a fast quench leaves. U is the level at which a charge gains an electron less that at which it loses one. It is given only at sites where every carrier is on or beside the defect, and the spin on the Pt changes in both steps with no bond between anions made or broken, so its mean needn't be the difference of the mean levels. A carrier counts as spread if under about half of it lies in a sphere of 15 atoms' volume. So small a cell can't hold a shallow, hydrogen-like state. A state with no unpaired electron is spin-restricted. Each method has its own state of each charge, which is the lowest that it found, except that one with a spread carrier has to be 0.7 eV lower to count, and one with a carrier trapped elsewhere 0.5 eV. Charges that weren't tried can be lower, as the film itself can trap further carriers. A bond is any contact within 0.45 Å of the covalent radii's sum that no third atom bridges at over 80°. Formation energies have the Fermi level at the method's own valence edge, and exchange atoms with fcc Pt. They leave out what the glass itself gained, where undoing the defect shows a gain. If the Pt held all the change, its formal valence would be the charge. An atom's spin or share is that in its Voronoi cell.", "charges_tried": ["+3", "+2", "+1", "0", "−1"], "charges_left_out_as_too_large_for_the_cell": ["+4"], "site": "5 of 6", "place_angstrom": [7.05, 0.43, 8.49], "the_host_cells_atoms_by_number_of_bonds_in_r2scan": {"Ga": {"4": 8, "5": 6, "6": 1}, "In": {"5": 9, "6": 6}, "O": {"3": 26, "4": 33, "5": 1}, "Zn": {"4": 9, "5": 6}}, "structure_before_relaxing_made_from_the_r2scan_host": {"lattice_angstrom": [[10.6, -0.059, 0.395], [-0.066, 11.175, 0.141], [0.393, 0.138, 10.858]], "positions_angstrom": {"Ga1": [1.38, 1.58, 4.5], "Ga2": [7.53, 7.0, 7.79], "Ga3": [9.62, 3.79, 11.62], "Ga4": [6.83, 8.03, 1.94], "Ga5": [9.24, 5.79, 5.77], "Ga6": [1.79, 3.6, 10.09], "Ga7": [7.7, 9.01, 9.91], "Ga8": [8.9, 9.95, 2.84], "Ga9": [10.63, 9.94, 10.48], "Ga10": [6.16, 10.02, 4.34], "Ga11": [10.18, 0.3, 7.82], "Ga12": [4.55, 5.73, 8.02], "Ga13": [0.6, 0.94, 1.08], "Ga14": [3.79, 7.86, 2.95], "Ga15": [2.96, 10.73, 3.1], "In16": [4.74, 8.88, 8.29], "In17": [4.04, 1.18, 6.01], "In18": [5.61, 6.95, 5.17], "In19": [6.97, 5.19, 2.85], "In20": [2.23, 6.42, 6.03], "In21": [8.05, 1.34, 9.71], "In22": [6.56, 4.03, 5.97], "In23": [4.73, 2.64, 8.94], "In24": [10.04, 5.07, 8.82], "In25": [2.7, 0.05, 8.93], "In26": [8.59, 1.82, 3.44], "In27": [10.65, 8.45, 7.77], "In28": [0.81, 7.82, 3.64], "In29": [9.82, 7.12, 0.9], "In30": [0.23, 4.5, 3.02], "O31": [0.6, 2.84, 11.37], "O32": [8.21, 6.08, 9.19], "O33": [2.21, 4.14, 2.46], "O34": [0.51, 6.43, 2.05], "O35": [2.48, 11.25, 4.87], "O36": [0.88, 3.6, 8.49], "O37": [1.32, 8.24, 10.39], "O38": [10.33, 5.34, 10.89], "O39": [8.12, 6.76, 2.06], "O40": [5.58, 7.15, 3.04], "O41": [2.74, 2.77, 5.14], "O42": [0.54, 1.57, 6.31], "O43": [2.83, 6.67, 3.99], "O44": [5.39, 4.55, 9.18], "O45": [3.86, 10.44, 7.25], "O46": [8.47, 1.33, 7.61], "O47": [1.84, 1.09, 2.49], "O48": [6.68, 8.7, 5.5], "O49": [3.15, 2.37, 10.46], "O50": [8.86, 3.96, 2.55], "O51": [7.97, 11.05, 4.67], "O52": [1.2, -0.35, -0.07], "O53": [6.78, 8.56, 8.34], "O54": [3.13, 1.77, 7.86], "O55": [9.65, 8.81, 4.06], "O56": [5.58, 0.54, 4.77], "O57": [8.51, 3.34, 10.25], "O58": [6.19, 5.92, 7.02], "O59": [2.16, 9.14, 2.52], "O60": [5.65, 2.38, 6.96], "O61": [4.06, 10.01, 10.06], "O62": [4.07, 7.58, 6.56], "O63": [4.29, 9.35, 4.07], "O64": [10.51, 2.56, 4.36], "O65": [3.48, 7.29, 1.2], "O66": [7.12, 10.67, 10.28], "O67": [7.86, 2.65, 5.19], "O68": [10.95, 5.73, 5.14], "O69": [5.98, 4.92, 0.96], "O70": [9.68, 0.44, 2.34], "O71": [9.35, 9.18, 1.2], "O72": [4.34, 11.2, 1.99], "O73": [1.4, 8.38, 5.66], "O74": [4.21, 7.08, 9.25], "O75": [0.95, 6.62, 7.83], "O76": [9.0, 7.33, 6.73], "O77": [7.11, 1.85, 1.99], "O78": [5.32, 4.84, 4.45], "O79": [6.61, 8.07, 11.09], "O80": [1.01, 10.21, 8.31], "O81": [9.51, 10.02, 7.08], "O82": [9.87, 11.61, 9.85], "O83": [7.02, 9.69, 2.68], "O84": [9.47, 8.56, 9.65], "O85": [2.6, 5.19, 10.42], "O86": [4.55, 2.83, 2.53], "O87": [6.02, 1.85, 10.33], "O88": [9.13, 4.42, 7.02], "O89": [7.72, 5.6, 4.8], "O90": [3.25, 4.88, 7.04], "Zn91": [2.38, 8.95, 0.52], "Zn92": [7.26, 0.97, 6.08], "Zn93": [7.14, 4.77, 10.0], "Zn94": [3.66, 4.05, 3.83], "Zn95": [3.07, 9.4, 5.75], "Zn96": [8.57, 9.28, 5.63], "Zn97": [1.99, 3.18, 6.99], "Zn98": [5.28, 6.62, 10.97], "Zn99": [5.12, -0.26, 0.12], "Zn100": [5.55, 1.21, 2.92], "Zn101": [2.28, 5.76, 1.36], "Zn102": [5.82, 2.95, 1.01], "Zn103": [2.97, 2.49, 1.53], "Zn104": [9.54, 2.65, 6.36], "Zn105": [2.14, 6.77, 9.43], "Pt106": [7.05, 0.43, 8.49]}}, "gap_in_hse06_ev": 2.5, "gap_in_r2scan_ev": 1.34, "levels": [{"charges": "+3/+2", "above_valence_edge_in_hse06_ev": 0.7, "below_conduction_edge_in_hse06_ev": 1.81, "above_valence_edge_in_r2scan_ev": 0.06}, {"charges": "+2/+1", "above_valence_edge_in_hse06_ev": 2.51, "below_conduction_edge_in_hse06_ev": -0.01, "above_valence_edge_in_r2scan_ev": 1.5, "notes_on_hse06": ["Here it lies above the conduction edge, so charge +1 is at best metastable."]}, {"charges": "+1/0", "above_valence_edge_in_hse06_ev": 2.08, "below_conduction_edge_in_hse06_ev": 0.43, "above_valence_edge_in_r2scan_ev": 1.26}, {"charges": "0/−1", "above_valence_edge_in_hse06_ev": 3.36, "below_conduction_edge_in_hse06_ev": -0.86, "above_valence_edge_in_r2scan_ev": 2.33, "notes_on_hse06": ["Here it lies above the conduction edge, so charge −1 is at best metastable."]}, {"charges": "+2/0", "above_valence_edge_in_hse06_ev": 2.29, "below_conduction_edge_in_hse06_ev": 0.21, "above_valence_edge_in_r2scan_ev": 1.38}], "vertical_levels": [{"from_charge": "+3", "to_charge": "+2", "above_valence_edge_in_hse06_ev": 1.75, "below_conduction_edge_in_hse06_ev": 0.75}, {"from_charge": "+2", "to_charge": "+3", "above_valence_edge_in_hse06_ev": -0.27, "below_conduction_edge_in_hse06_ev": 2.78, "notes_on_hse06": ["Here it lies within the valence band."]}, {"from_charge": "+1", "to_charge": "+2", "above_valence_edge_in_hse06_ev": 0.51, "below_conduction_edge_in_hse06_ev": 1.99}, {"from_charge": "0", "to_charge": "+1", "above_valence_edge_in_hse06_ev": 0.72, "below_conduction_edge_in_hse06_ev": 1.79}, {"from_charge": "−1", "to_charge": "0", "above_valence_edge_in_hse06_ev": 1.99, "below_conduction_edge_in_hse06_ev": 0.52}], "u_by_charge_in_hse06_ev": {"+2": 1.81, "+1": -0.43, "0": 1.29}, "states_in_hse06": [{"charge": "+3", "unpaired_electrons": 1, "carriers": "on or beside the defect", "lowest_of_the_charges_tried_at_fermi_levels": "below 0.70 eV", "formation_energy_in_r2scan_ev": -0.55, "correction_included_in_hse06_ev": 2.12, "bonds_of_the_added_Pt": "O at 1.88, O at 1.98, O at 2.04, O at 2.09 Å", "atoms_with_most_spin": [{"atom": "Pt106", "spin": 0.5}, {"atom": "O46", "spin": 0.35, "from_the_added_atom_angstrom": 1.9, "bonds": "Pt at 1.88, Zn at 1.93, Ga at 2.13 Å"}, {"atom": "O87", "spin": 0.11, "from_the_added_atom_angstrom": 2.0, "bonds": "Pt at 1.98, In at 2.09, Zn at 2.13, Zn at 2.21 Å"}], "unpaired_electrons_tried_in_either_method": [1, 3], "starts": {"HSE06": 1, "r²SCAN": 21}, "largest_force_ev_per_angstrom": 0.022, "relaxed_positions_of_atoms_that_moved_over_0.15_angstrom": {"Ga3": [9.56, 4.02, 11.68], "Ga6": [1.6, 3.74, 10.13], "Ga10": [5.91, 9.83, 4.28], "Ga13": [0.68, 1.03, 0.94], "In18": [5.74, 6.89, 5.22], "In21": [8.59, 1.16, 11.04], "In22": [6.71, 4.01, 6.08], "In23": [4.36, 2.93, 9.05], "In26": [8.72, 1.92, 3.33], "O31": [0.48, 2.95, 11.41], "O46": [8.19, 0.91, 7.46], "O49": [2.91, 2.43, 10.53], "O51": [8.46, 11.18, 4.4], "O56": [5.69, 0.44, 4.77], "O57": [8.34, 3.24, 10.56], "O60": [5.83, 2.36, 7.28], "O62": [4.16, 7.43, 6.6], "O63": [4.16, 9.26, 4.12], "O66": [7.17, 10.93, 10.25], "O70": [9.55, 0.55, 1.87], "O71": [9.21, 9.24, 1.16], "O72": [4.34, 11.06, 2.05], "O77": [7.11, 1.68, 1.89], "O79": [6.58, 8.3, 11.12], "O87": [5.66, 1.76, 10.2], "Zn92": [7.45, 0.73, 5.69], "Zn95": [2.93, 9.47, 5.74], "Zn99": [4.98, -0.34, 0.13], "Zn104": [9.6, 2.73, 6.19], "Pt106": [6.78, 1.14, 8.68]}}, {"charge": "+2", "unpaired_electrons": 0, "carriers": "on or beside the defect", "lowest_of_the_charges_tried_at_fermi_levels": "above 0.70 eV and below 2.29 eV", "formation_energy_in_r2scan_ev": -0.49, "correction_included_in_hse06_ev": 1.13, "bonds_of_the_added_Pt": "O at 2.00, O at 2.07, O at 2.08, O at 2.11 Å", "other_minima": [{"uncorrected_energy_over_this_in_hse06_ev": 0.35, "unpaired_electrons": 0}], "unpaired_electrons_tried_in_either_method": [0, 2], "starts": {"HSE06": 2, "r²SCAN": 14}, "largest_force_ev_per_angstrom": 0.02, "relaxed_positions_of_atoms_that_moved_over_0.15_angstrom": {"Ga3": [9.6, 4.05, 11.69], "Ga6": [1.63, 3.76, 10.13], "Ga7": [7.7, 9.17, 9.9], "Ga10": [5.92, 9.83, 4.27], "Ga13": [0.66, 1.04, 0.92], "In21": [8.56, 1.2, 10.99], "In22": [6.7, 4.02, 6.06], "In23": [4.42, 2.9, 9.06], "In26": [8.71, 1.92, 3.33], "O31": [0.51, 2.98, 11.42], "O44": [5.33, 4.69, 9.25], "O46": [8.35, 1.09, 7.38], "O49": [2.92, 2.45, 10.53], "O51": [8.47, 11.17, 4.38], "O56": [5.71, 0.43, 4.78], "O57": [8.41, 3.3, 10.54], "O60": [5.82, 2.45, 7.27], "O62": [4.16, 7.44, 6.6], "O63": [4.17, 9.25, 4.14], "O66": [7.18, 10.95, 10.22], "O70": [9.53, 0.57, 1.84], "O72": [4.36, 11.03, 2.06], "O77": [7.11, 1.72, 1.87], "O79": [6.58, 8.3, 11.1], "O81": [9.59, 10.0, 6.95], "O87": [5.64, 1.77, 10.29], "Zn92": [7.48, 0.72, 5.72], "Zn95": [2.92, 9.49, 5.73], "Zn99": [4.97, -0.28, 0.09], "Pt106": [6.83, 1.25, 8.68]}}, {"charge": "+1", "unpaired_electrons": 1, "carriers": "on or beside the defect", "formation_energy_in_r2scan_ev": 1.01, "correction_included_in_hse06_ev": 0.44, "bonds_of_the_added_Pt": "O at 2.08, O at 2.10, O at 2.11, Zn at 2.60, In at 2.67 Å", "atoms_with_most_spin": [{"atom": "Pt106", "spin": 0.56}, {"atom": "O46", "spin": 0.17, "from_the_added_atom_angstrom": 2.1, "bonds": "Ga at 1.92, Zn at 2.03, Zn at 2.03, Pt at 2.11 Å"}], "other_minima": [{"uncorrected_energy_over_this_in_hse06_ev": 0.08, "unpaired_electrons": 1}], "unpaired_electrons_tried_in_either_method": [1, 3], "starts": {"HSE06": 2, "r²SCAN": 15}, "largest_force_ev_per_angstrom": 0.028, "relaxed_positions_of_atoms_that_moved_over_0.15_angstrom": {"Ga3": [9.71, 3.97, 11.64], "Ga8": [8.95, 10.09, 2.9], "Ga10": [5.93, 9.82, 4.27], "Ga11": [10.02, 0.31, 7.87], "Ga13": [0.64, 1.01, 0.95], "In21": [8.15, 1.28, 10.8], "In23": [4.73, 2.49, 9.18], "In25": [2.65, -0.02, 8.8], "In26": [8.77, 1.91, 3.32], "O44": [5.4, 4.4, 9.19], "O46": [8.48, 1.37, 7.42], "O51": [8.49, 11.17, 4.47], "O56": [5.72, 0.39, 4.71], "O57": [8.53, 3.32, 10.42], "O66": [6.99, 10.81, 9.94], "O70": [9.56, 0.55, 1.92], "O72": [4.35, 11.0, 2.0], "O79": [6.6, 8.3, 11.11], "O80": [0.85, 10.27, 8.29], "O81": [9.33, 9.99, 7.16], "O82": [9.67, 11.58, 9.93], "O86": [4.54, 2.66, 2.7], "O87": [5.94, 1.83, 10.74], "Zn92": [7.48, 0.81, 5.74], "Zn98": [5.34, 6.76, 10.96], "Zn99": [4.95, -0.29, 0.04], "Zn100": [5.61, 1.03, 2.82], "Zn102": [5.72, 3.09, 1.23], "Pt106": [6.58, 0.85, 8.18]}}, {"charge": "0", "unpaired_electrons": 0, "carriers": "on or beside the defect", "lowest_of_the_charges_tried_at_fermi_levels": "above 2.29 eV", "formation_energy_in_r2scan_ev": 2.27, "bonds_of_the_added_Pt": "O at 1.97, O at 2.06, In at 2.64, In at 2.65 Å", "other_minima": [{"uncorrected_energy_over_this_in_hse06_ev": 0.23, "unpaired_electrons": 0}, {"uncorrected_energy_over_this_in_hse06_ev": 0.87, "unpaired_electrons": 2, "carriers": "some away from the defect"}], "unpaired_electrons_tried_in_either_method": [0, 2], "starts": {"HSE06": 3, "r²SCAN": 19}, "largest_force_ev_per_angstrom": 0.022, "relaxed_positions_of_atoms_that_moved_over_0.15_angstrom": {"Ga3": [9.61, 4.08, 11.65], "Ga8": [8.93, 10.12, 2.84], "Ga10": [5.92, 9.83, 4.25], "Ga12": [4.59, 5.48, 8.11], "Ga13": [0.73, 1.05, 0.88], "Ga15": [2.81, 10.68, 3.11], "In21": [8.42, 1.22, 10.95], "In22": [6.6, 4.08, 5.84], "In23": [5.41, 2.18, 8.69], "In26": [8.73, 1.94, 3.27], "O31": [0.51, 3.09, 11.53], "O38": [10.35, 5.49, 10.79], "O44": [5.5, 4.23, 9.07], "O46": [8.56, 1.32, 7.17], "O47": [1.7, 0.99, 2.53], "O49": [2.6, 2.01, 10.72], "O51": [8.44, 11.22, 4.39], "O52": [1.18, -0.51, -0.07], "O54": [3.39, 1.76, 7.97], "O56": [5.69, 0.39, 4.7], "O57": [8.48, 3.31, 10.46], "O60": [5.65, 2.42, 6.59], "O63": [4.17, 9.23, 4.12], "O66": [7.03, 10.69, 10.5], "O67": [7.86, 2.76, 4.95], "O70": [9.54, 0.6, 1.78], "O72": [4.29, 11.01, 2.12], "O74": [4.28, 6.94, 9.22], "O86": [4.54, 2.72, 2.64], "O87": [5.43, 1.83, 10.7], "Zn92": [7.31, 0.99, 5.72], "Zn97": [2.17, 3.14, 7.1], "Zn99": [4.87, -0.25, 0.14], "Zn102": [5.64, 3.04, 1.04], "Zn104": [9.59, 2.71, 6.2], "Pt106": [7.45, 0.51, 8.59]}}, {"charge": "−1", "unpaired_electrons": 1, "carriers": "on or beside the defect", "formation_energy_in_r2scan_ev": 4.6, "correction_included_in_hse06_ev": -0.2, "bonds_of_the_added_Pt": "O at 2.10, Zn at 2.40, In at 2.61 Å", "atoms_with_most_spin": [{"atom": "Pt106", "spin": 0.48}, {"atom": "O46", "spin": 0.12, "from_the_added_atom_angstrom": 2.1, "bonds": "Ga at 1.91, Zn at 2.01, Pt at 2.10 Å"}], "unpaired_electrons_tried_in_either_method": [1], "starts": {"HSE06": 1, "r²SCAN": 21}, "largest_force_ev_per_angstrom": 0.019, "relaxed_positions_of_atoms_that_moved_over_0.15_angstrom": {"Ga3": [9.63, 4.0, 11.65], "Ga8": [8.97, 10.12, 2.9], "Ga10": [5.95, 9.87, 4.27], "Ga12": [4.6, 5.48, 8.09], "Ga13": [0.75, 1.06, 0.92], "In21": [8.15, 1.28, 10.71], "In22": [6.64, 4.1, 5.79], "In23": [5.37, 2.21, 8.59], "In26": [8.75, 1.91, 3.3], "O31": [0.55, 3.05, 11.5], "O44": [5.46, 4.24, 9.1], "O46": [8.56, 1.47, 7.63], "O49": [2.74, 2.07, 10.78], "O51": [8.39, 11.2, 4.49], "O54": [3.33, 1.77, 7.99], "O56": [5.63, 0.45, 4.61], "O60": [5.38, 2.72, 6.53], "O66": [7.16, 10.61, 10.61], "O70": [9.67, 0.56, 1.99], "O74": [4.29, 6.96, 9.18], "O77": [7.18, 1.82, 1.85], "O78": [5.34, 4.96, 4.33], "O81": [9.33, 10.03, 7.24], "O82": [9.79, 11.64, 9.99], "O87": [5.93, 1.82, 10.57], "Zn92": [7.28, 0.9, 5.73], "Zn97": [2.19, 3.18, 7.09], "Zn99": [4.97, -0.27, 0.03], "Zn100": [5.61, 1.08, 2.75], "Zn102": [5.64, 3.06, 1.05], "Zn103": [2.93, 2.46, 1.69], "Pt106": [6.93, 0.2, 8.0]}}]}